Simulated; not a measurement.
{"formula": "Cs2Mg2InCl7", "space_group": "I4/mmm", "property": "relaxed structure and formation energy", "method": {"name": "r²SCAN+rVV10", "program": "dft"}, "notes": ["A learned potential took the relaxation's first steps, and DFT finished it. No distortion of lower symmetry was looked for, except any that an order of spins or orbitals brings, so the crystal may be unstable against one.", "The hull is built from a list of measured and predicted phases of these elements, in the same method. Most of those were relaxed by a learned potential and then loosely by DFT, which in a few left the potential's cell as it was.", "A label such as Cl1 counts that element's sites, in the structure's order.", "The formation energy is relative to bcc Cs, hcp Mg, fcc In and Cl₂ molecules.", "Our list of phases has no other structure of this formula, so none was compared.", "The gap of a halide in r²SCAN+rVV10 is typically 25 to 35% too narrow, by our tests."], "structure": {"cell": {"a": 5.008, "c": 26.592}, "sites": [["Cs", "4e", 0, 0, 0.1826], ["Mg", "4e", 0, 0, 0.4064], ["In", "2a", 0, 0, 0], ["Cl", "2b", 0, 0, 0.5], ["Cl", "4e", 0, 0, 0.3131], ["Cl", "8g", 0, 0.5, 0.0903]], "relaxed_in": "r²SCAN+rVV10", "before_relaxation": {"source": "a calculated one from the Alexandria database", "space_group": "I4/mmm", "cell": {"a": 5.103, "c": 27.111}, "sites": [["Cs", "4e", 0, 0, 0.182], ["Mg", "4e", 0, 0, 0.4069], ["In", "2a", 0, 0, 0], ["Cl", "2b", 0, 0, 0.5], ["Cl", "4e", 0, 0, 0.3146], ["Cl", "8g", 0, 0.5, 0.0901]]}}, "values": {"formation_energy_eV_per_atom": -2.087, "energy_above_hull_meV_per_atom": 42, "cohesive_energy_eV_per_atom": 3.51, "band_gap_eV": 4.51, "gap_is_direct": false, "least_direct_gap_eV": 4.64, "density_g_per_cm3": 3.37, "volume_Å3_per_atom": 27.79, "magnetic_order": "none", "dimensions_of_bonding": 3, "is_polar": false, "nearest_neighbours_Å": {"Mg–Cl": 2.48, "Cs–Cl": 3.47, "In–Cl": 3.47}, "neighbours": {"Cs": "9 Cl (1 at 3.47, 4 at 3.51 and 4 at 3.54 Å)", "Mg": "6 Cl (1 at 2.48, 1 at 2.49 and 4 at 2.51 Å) [MgCl₆ octahedron]", "In": "12 Cl (8 at 3.47 and 4 at 3.54 Å) [InCl₁₂ cuboctahedron]", "Cl1": "2 Mg at 2.49 Å (180° apart) and 4 In at 3.54 Å", "Cl2": "1 Mg at 2.48 Å and 5 Cs (1 at 3.47 and 4 at 3.54 Å)", "Cl3": "2 Mg at 2.51 Å (176° apart), 2 In at 3.47 Å and 2 Cs at 3.51 Å"}, "lowest_mixture_of_other_formulas": [{"formula": "CsMgCl3", "space_group": "P6_3/mmc", "share_of_atoms": 0.833, "formation_energy_eV_per_atom": -2.352, "structure_is_from": "the Materials Project"}, {"formula": "In7Cl9", "space_group": "Pa-3", "share_of_atoms": 0.148, "formation_energy_eV_per_atom": -1.137, "structure_is_from": "the Materials Project"}, {"formula": "In", "share_of_atoms": 0.018}], "energy_above_that_mixture_meV_per_atom": 42}, "notes_on_the_results": {"notes": ["Through its 6 Cl, Mg shares faces with 4 In, and corners with 5 Mg (Mg–Cl–Mg 176 to 180°). Through its 12 Cl, In shares faces with 8 Mg and 4 In, and corners with 4 In. That count leaves out Cs.", "No moments survive from a start with parallel spins.", "The band gap is indirect, from the zone-boundary point k = (0.5, 0, 0.5) to the zone-boundary point k = (0, 0, 1). The least direct gap lies at the zone-boundary point k = (0.5, 0, 0.5). Here k is in the reciprocal axes of the conventional cell."], "on_the_method": {"known_error": "On compounds with a large volume per atom in our tests, it missed measured formation enthalpies by 0.06 eV per atom and volumes by 1.7% on average. Its competing phases and elements may have used any of our builds. Put on one zero, their energies agreed within 0.13 meV per atom in nine of ten, but about one magnetic run in fifty ended in another state."}}, "run_times": {"relaxation_and_ground_state": ["The learned potential PET-MAD, first guess at the structure, which DFT may not use (12 atoms): 15 s on 4 vCPUs (Intel Xeon).", "r²SCAN+rVV10 single point (12 atoms, 25 k-points, spin-polarised): 15 s on 4 vCPUs (Intel Xeon).", "r²SCAN+rVV10 relaxation (12 atoms, 25 k-points, 5 steps): 17 s on 4 vCPUs (Intel Xeon).", "r²SCAN+rVV10 relaxation (12 atoms, 128 k-points, 2 steps): 8 s on 16 vCPUs (Intel Xeon).", "r²SCAN+rVV10 single point with band energies, 2 runs (12 atoms, 25 k-points): 14 s (bands at 17 k-points) and 15 s (bands at 31 k-points) on 4 vCPUs (Intel Xeon).", "Together these used 7.2 vCPU-minutes."]}}